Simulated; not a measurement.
{"formula": "Ca2Ru2O7", "space_group": "Fd-3m", "property": "orbital make-up of the electronic states", "method": {"name": "r²SCAN, with Löwdin's projections of the states", "program": "our DFT code", "known_error": "In our tests on 61 crystals, our DFT code and VASP agreed within 0.05 eV on a centre and 1 point on a share nine times in ten, but another choice of orbitals often changes a share by 10 to 60% of itself, and typically moves a centre by 0.1 eV, or by 0.3 for an early metal's d and 0.7 for a metal's p."}, "notes": ["Our DFT code projects the states on free atoms' orbitals, made orthogonal by Löwdin's method, and our own script averages over energy, so counts and shares are approximate.", "A shell's centre is the mean energy of the middle 80% of its filled states, over all its element's atoms, and its marks are the means around their 10% and 90% points. Its count includes its share of the bonds, so a formally empty shell has one too.", "What a shell has below the lowest energy that is counted, as in the 2s bands of N, O and F, is left out, so its count can be short.", "Energies are from the valence-band top, and states are counted down to −12 eV. A shell may have gaps between its marks, so its centre is a mean and needn't be a level. Weight in a distant band can pull a mark far out, and the centre too.", "The shares of the highest filled and the lowest empty state are means over any states that are degenerate with them. Those within 0.3 eV can differ, since a flatter band nearby can outweigh that state.", "The rest of the states lies in shells that aren't named, such as most elements' outer s, or in no orbital, as between the atoms. Most metals' empty p shells aren't projected on, so their neighbours' counts and shares take in part of that weight.", "The empty d shell of Ca is projected on for the shares, and not for the counts.", "The d shell of Ca is wide enough to take in part of the neighbours' states, so its weight in the filled states can be too high.", "The remaining notes are on the crystal's structure and ground state.", "A real form can lie above another if it is made at high pressure or temperature. DFT can also misrank two forms, as r²SCAN puts rutile above anatase, and hcp Co above bcc.", "r²SCAN can choose the wrong magnetic order, or give one to a crystal that really has none."], "caution": "The crystal's structure or ground state is in some doubt; see the notes after the results.", "structure": {"origin_choice": 2, "cell": {"a": 10.196}, "sites": [["Ca", "16c", 0, 0, 0], ["Ru", "16d", 0.5, 0.5, 0.5], ["O", "8a", 0.125, 0.125, 0.125], ["O", "48f", 0.4311, 0.125, 0.125]], "relaxed_in": "r²SCAN", "starting_structure": "a calculated one from the Materials Project"}, "values": {"filled_shells": {"Ru 4d": {"electrons_per_atom": 5.5, "centre_eV": -4.74, "lower_mark_eV": -7.4, "upper_mark_eV": -0.9}, "O 2p": {"electrons_per_atom": 5.0, "centre_eV": -3.28, "lower_mark_eV": -6.7, "upper_mark_eV": -0.7}}, "shares_within_0.3_eV_of_the_valence_band_top_percent": {"O 2p": 87, "Ca 3d": 6, "Ru 4d": 4, "the rest": 3}, "shares_within_0.3_eV_of_the_conduction_band_bottom_percent": {"Ru 4d": 66, "O 2p": 30, "Ca 3d": 1, "the rest": 4}, "shares_of_the_highest_filled_state_percent": {"O 2p": 96, "the rest": 4}, "shares_of_the_lowest_empty_state_percent": {"Ru 4d": 69, "O 2p": 25, "Ca 3d": 1, "the rest": 5}}, "ground_state": {"method": "r²SCAN", "program": "our DFT code", "energy_above_hull_meV_per_atom": 9, "magnetic_order": "antiferromagnetic"}, "notes_on_the_results": {"notes": ["The remaining notes are on the crystal's structure and ground state.", "The crystal lies 9 meV per atom above another structure of this formula, one built by analogy with a form of Ca₂Os₂O₇, in space group Ima2.", "In its magnetic order, a distortion shifts atoms by up to 0.05 Å, which is averaged out in the structure that is given.", "Without a U, the gap in r²SCAN of a compound with moments on an open d shell can be several times too narrow.", "The ground state leaves out spin–orbit coupling, which is strong on Ru, and can change or remove the moments, and with them the order and any gap."]}, "run_times": {"this_property": ["Our DFT code, r²SCAN single point with density of states, 2 runs (44 atoms, 48 k-points, 384-point k-mesh for the density of states, spin-polarised): 6.3 to 6.7 min each on 16 vCPUs (AMD EPYC).", "Of these, the runs added for the analysis of the shells used 1.7 vCPU-hours.", "Of these, the runs added for the analysis of the band edges used 1.8 vCPU-hours."]}}